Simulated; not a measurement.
{"formula": "C12H16Cu2N8", "space_group": "Fdd2", "property": "relaxed structure and formation energy", "method": {"name": "r²SCAN+rVV10", "program": "dft", "known_error": "On molecular and organic crystals with hydrogen in our tests, none with a Hubbard U, it put 14 formation energies 0.1 eV per atom below their measured enthalpies, and made volumes 5% too small, on average. Its competing phases and elements may have used any of our builds. Put on one zero, their energies agreed within 0.13 meV per atom in nine of ten, but about one magnetic run in fifty ended in another state."}, "notes": ["The hull is built from a list of measured and predicted phases of these elements, in the same method. Most of those were relaxed by a learned potential and then loosely by DFT, which in a few left the potential's cell as it was.", "In our tests the cohesive energies of 22 transition metals missed by 0.4 eV per atom on average, and a compound carries its elements' errors in proportion.", "The formation energy leaves out zero-point energy, which matters with so much hydrogen.", "An organic compound can lie far above the hull and still keep, since its bonds change only over high barriers.", "The groups are judged by their atoms' distances, and leave out bonds to metals.", "A label such as C1 counts that element's sites, in the structure's order.", "The formation energy is relative to fcc Cu, graphite, N₂ molecules and H₂ molecules.", "Our list of phases has no other structure of this formula, so none was compared.", "The gap in r²SCAN+rVV10 is typically 20 to 30% too narrow, by our tests."], "caution": "Some of these results are doubtful; see the notes after them.", "values": {"formation_energy_eV_per_atom": -0.014, "energy_above_hull_meV_per_atom": 201, "cohesive_energy_eV_per_atom": 4.66, "band_gap_eV": 2.88, "gap_is_direct": false, "least_direct_gap_eV": 2.94, "density_g_per_cm3": 1.81, "volume_Å3_per_atom": 9.64, "magnetic_order": "none", "covalent_groups_of_non_metals_per_formula_unit": {"C10H16N6": 1, "CN": 2}, "dimensions_of_bonding": 3, "is_polar": true, "nearest_neighbours_Å": {"C–H": 1.08, "C–N": 1.17, "Cu–C": 1.83}, "neighbours": {"Cu": "1 C at 1.83 Å and 3 N (1 at 1.95, 1 at 2.06 and 1 at 2.19 Å) [CuCN₃, with angles of 89 to 125°]", "C1 and C6": "1 H at 1.08 Å and 2 N at 1.32 to 1.35 Å (N–C–N 110 to 114°)", "C2 and C3": "2 H at 1.09 to 1.10 Å (107 to 108° apart) and 2 C at 1.51 to 1.53 Å (C–C–C 111 to 112°)", "C4": "1 N at 1.17 Å and 1 Cu at 1.83 Å (N–C–Cu 174°)", "C5": "2 H at 1.09 Å (109° apart), 1 N at 1.46 Å and 1 C at 1.51 Å (N–C–C 112°)", "N1": "1 C at 1.32 Å, 1 N at 1.36 Å (C–N–N 103°) and 1 Cu at 2.19 Å", "N2": "1 C at 1.17 Å and 1 Cu at 1.95 Å (C–N–Cu 165°)", "N3": "2 C at 1.33 and 1.35 Å (104° apart) and 1 Cu at 2.06 Å", "N4": "2 C at 1.34 and 1.46 Å and 1 N at 1.36 Å", "H1, H2, H3, H4, H5, H6, H7 and H8": "1 C at 1.08 to 1.10 Å"}, "lowest_mixture_of_other_formulas": [{"formula": "NH3", "space_group": "P2_13", "share_of_atoms": 0.421, "formation_energy_eV_per_atom": -0.365, "structure_is_from": "the Materials Project"}, {"formula": "C3H6N6", "space_group": "P2_1/c", "share_of_atoms": 0.263, "formation_energy_eV_per_atom": -0.23}, {"formula": "C", "share_of_atoms": 0.263}, {"formula": "Cu", "share_of_atoms": 0.053}], "energy_above_that_mixture_meV_per_atom": 201}, "measured": ["Measured at an unlisted temperature: a = 15.836 Å, b = 24.736 Å and c = 7.948 Å (Xu et al., New Journal of Chemistry, 2014; COD 7054553). The relaxed volume is 5.9% smaller. In the measured cell, the relaxed fractional coordinates put every atom but H within 0.13 Å of its measured place, and every H within 0.31 Å. A measured place of H is often rough, above all where it was found with X-rays, which hardly see H and put it too near the atom that it is bonded to. One C atom's nearest N in the measured crystal lies at 1.15 Å, and in the relaxed one those two lie 1.17 Å apart. Either the calculation or the measurement may be at fault, since published coordinates are often much less sure than the cell.", "Measured: volume 10.24 Å³/atom (296 K, diffraction)."], "structure": {"cell": {"a": 15.59, "b": 24.764, "c": 7.588}, "sites": [["Cu", "16b", 0.0838, 0.1706, 0.012], ["C", "16b", 0.0033, 0.2553, 0.7886], ["C", "16b", 0.0149, 0.4233, 0.8045], ["C", "16b", 0.0391, 0.4814, 0.7633], ["C", "16b", 0.0626, 0.3915, 0.3266], ["C", "16b", 0.0905, 0.3858, 0.7791], ["C", "16b", 0.107, 0.2938, 0.9155], ["N", "16b", 0.0008, 0.3053, 0.7281], ["N", "16b", 0.0008, 0.3691, 0.375], ["N", "16b", 0.0678, 0.2462, 0.9036], ["N", "16b", 0.0676, 0.3296, 0.8112], ["H", "16b", 0.0075, 0.0795, 0.441], ["H", "16b", 0.0376, 0.0894, 0.218], ["H", "16b", 0.0416, 0.2756, 0.2498], ["H", "16b", 0.0707, 0.4833, 0.6345], ["H", "16b", 0.086, 0.4955, 0.8603], ["H", "16b", 0.0879, 0.0541, 0.7455], ["H", "16b", 0.1146, 0.389, 0.6444], ["H", "16b", 0.1076, 0.145, 0.6213]], "relaxed_in": "r²SCAN+rVV10", "before_relaxation": {"source": "a measured one from the Crystallography Open Database", "space_group": "Fdd2", "cell": {"a": 15.836, "b": 24.736, "c": 7.948}, "sites": [["Cu", "16b", 0.0848, 0.1702, 0], ["C", "16b", 0.0042, 0.256, 0.7851], ["C", "16b", 0.0146, 0.4233, 0.8062], ["C", "16b", 0.0374, 0.4813, 0.7776], ["C", "16b", 0.0619, 0.3912, 0.3227], ["C", "16b", 0.0885, 0.3861, 0.781], ["C", "16b", 0.1036, 0.2938, 0.9115], ["N", "16b", 0.0017, 0.3053, 0.7283], ["N", "16b", 0.0021, 0.3707, 0.3734], ["N", "16b", 0.0656, 0.2465, 0.8996], ["N", "16b", 0.0661, 0.3296, 0.8112], ["H", "16b", 0.0065, 0.0809, 0.42], ["H", "16b", 0.0302, 0.0868, 0.2293], ["H", "16b", 0.0332, 0.2707, 0.2498], ["H", "16b", 0.0663, 0.4844, 0.6704], ["H", "16b", 0.0764, 0.4927, 0.8647], ["H", "16b", 0.1002, 0.0512, 0.7301], ["H", "16b", 0.1093, 0.39, 0.6669], ["H", "16b", 0.1164, 0.1465, 0.6071]]}}, "notes_on_the_results": {"notes": ["DFT reaches this structure both by itself and after a learned potential has taken the relaxation's first steps. No distortion of lower symmetry was looked for, except any that an order of spins or orbitals brings, so the crystal may be unstable against one.", "Its volume ends 6% smaller than in the measured structure from which it began.", "The relaxed crystal is itself among the listed phases, and the Materials Project or the COD lists a sample in its space group.", "No moments survive from a start with parallel spins.", "The band gap is indirect, from a point near k = (0.33, 1, 0.41) to the zone-boundary point k = (0, 1, 0). The least direct gap lies at a point near k = (0.33, 1, 0.19). Here k is in the reciprocal axes of the conventional cell."]}, "run_times": {"relaxation_and_ground_state": ["The learned potential PET-MAD, first guess at the structure, which DFT may not use (76 atoms): 42 s on 4 vCPUs (Intel Xeon).", "r²SCAN+rVV10 single point, 3 runs (76 atoms): from 18 s (12 k-points, spin-polarised) to 25 s (75 k-points) on 16 vCPUs (AMD EPYC), summing to 62 s.", "r²SCAN+rVV10 relaxation, 3 runs (76 atoms, 12 k-points): from 12 s (2 steps) to 32 s (10 steps) on 16 vCPUs (AMD EPYC), summing to 73 s.", "r²SCAN+rVV10 single point with band energies, 2 runs (76 atoms, 12 k-points): 26 s (bands at 32 k-points) and 46 s (bands at 46 k-points) on 16 vCPUs (AMD EPYC).", "Together these used 58 vCPU-minutes."]}}